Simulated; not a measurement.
{"formula": "Ba2CaRhO6", "space_group": "Fm-3m", "property": "relaxed structure and formation energy", "method": {"name": "r²SCAN", "program": "dft", "known_error": "On oxides and halides in our tests, it missed measured formation enthalpies by 0.07 eV per atom and volumes by 1% on average. Its competing phases and elements may have used any of our builds. Put on one zero, their energies agreed within 0.13 meV per atom in nine of ten, but about one magnetic run in fifty ended in another state."}, "notes": ["A learned potential took the relaxation's first steps, and DFT finished it. No distortion of lower symmetry was looked for, except any that an order of spins or orbitals brings, so the crystal may be unstable against one.", "The hull is built from a list of measured and predicted phases of these elements, in the same method. Most of those were relaxed by a learned potential and then loosely by DFT, which in a few left the potential's cell as it was.", "In our tests the cohesive energies of 22 transition metals missed by 0.4 eV per atom on average, and a compound carries its elements' errors in proportion.", "The formation energy is relative to bcc Ba, fcc Ca, fcc Rh and O₂ molecules.", "Our list of phases has no other structure of this formula, so none was compared.", "Its gap is called direct or indirect in the zone of the magnetic cell, which is twice as large as the crystal's primitive cell and folds its bands.", "The calculation leaves out spin–orbit coupling, which is strong on Rh, and can change or remove the moments, and with them the order and any gap.", "r²SCAN can choose the wrong magnetic order, or give one to a crystal that really has none."], "caution": "Some of these results are doubtful; see the notes after them.", "structure": {"cell": {"a": 8.346}, "sites": [["Ba", "8c", 0.25, 0.25, 0.25], ["Ca", "4a", 0, 0, 0], ["Rh", "4b", 0.5, 0.5, 0.5], ["O", "24e", 0.2699, 0, 0]], "relaxed_in": "r²SCAN", "before_relaxation": {"source": "a calculated one from the Alexandria database", "space_group": "Fm-3m", "cell": {"a": 8.46}, "sites": [["Ba", "8c", 0.25, 0.25, 0.25], ["Ca", "4a", 0, 0, 0], ["Rh", "4b", 0.5, 0.5, 0.5], ["O", "24e", 0.2685, 0, 0]]}}, "values": {"formation_energy_eV_per_atom": -2.263, "energy_above_hull_meV_per_atom": 0, "cohesive_energy_eV_per_atom": 5.13, "band_gap_eV": 0.38, "gap_is_direct": true, "least_direct_gap_eV": 0.38, "density_g_per_cm3": 5.87, "volume_Å3_per_atom": 14.53, "magnetic_order": "antiferromagnetic", "kind_of_order_is_decided_in_this_method": true, "net_moment_μB_per_formula_unit": 0.0, "dimensions_of_bonding": 3, "is_polar": false, "nearest_neighbours_Å": {"Rh–O": 1.92, "Ca–O": 2.25, "Ba–O": 2.96}, "neighbours": {"Ba": "12 O at 2.96 Å [BaO₁₂ cuboctahedron]", "Ca": "6 O at 2.25 Å [CaO₆ octahedron]", "Rh": "6 O at 1.92 Å [RhO₆ octahedron]", "O": "1 Rh at 1.92 Å, 1 Ca at 2.25 Å and 4 Ba at 2.96 Å"}, "shortest_distances_of_other_pairs_Å": {"Ba–Ca": 3.61, "Ba–Rh": 3.61}, "lowest_mixture_of_other_formulas": [{"formula": "Ba3CaRh2O9", "space_group": "C2/c", "share_of_atoms": 0.75, "formation_energy_eV_per_atom": -2.142, "structure_is_by_analogy": true}, {"formula": "BaO2", "space_group": "I4/mmm", "share_of_atoms": 0.15, "formation_energy_eV_per_atom": -2.087, "structure_is_from": "the Materials Project"}, {"formula": "CaO", "space_group": "Fm-3m", "share_of_atoms": 0.1, "formation_energy_eV_per_atom": -3.219, "structure_is_from": "the Materials Project"}], "energy_above_that_mixture_meV_per_atom": -22}, "notes_on_the_results": {"notes": ["Through its 12 O, Ba shares faces with 6 Ba, 4 Ca and 4 Rh, and corners with 12 Ba. Through its 6 O, Ca shares faces with 8 Ba, and corners with 6 Rh. Through its 6 O, Rh shares faces with 8 Ba, and corners with 6 Ca.", "The relaxed crystal is itself among the listed phases, one from OQMD.", "Without a U, the gap in r²SCAN of a compound with moments on an open d shell can be several times too narrow."]}, "run_times": {"relaxation_and_ground_state": ["The learned potential PET-MAD, first guess at the structure, which DFT may not use (10 atoms): 16 s on 4 vCPUs (Intel Xeon).", "r²SCAN single point, 6 runs: from 5 s (10 atoms, 6×6×6 k-mesh, light settings) to 23 s (20 atoms, 108 k-points, spin-polarised, light settings) on 4 vCPUs (AMD EPYC), summing to 72 s.", "r²SCAN single point, 2 runs (20 atoms, spin-polarised): 8 s (108 k-points, light settings) and 11 s (150 k-points) on 16 vCPUs (AMD EPYC).", "r²SCAN relaxation (10 atoms, 7×7×7 k-mesh, spin-polarised, 5 steps): 7 s on 16 vCPUs (AMD EPYC).", "r²SCAN single point with band energies, 2 runs (20 atoms, 150 k-points, spin-polarised): 9 s (bands at 6 k-points) and 22 s (bands at 67 k-points) on 16 vCPUs (AMD EPYC).", "Together these used 21 vCPU-minutes."]}}